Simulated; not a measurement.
{"formula": "AgPtGaO4", "space_group": "Imma", "property": "surface energy and band edges", "of": {"face": "(1 0 1)", "termination": "half a plane of Ga, with Ag at 0.72 Å beneath it as cut"}, "method": {"name": "r²SCAN on a slab, with HSE06 for the band edges that are marked so", "program": "dft", "known_error": "In our tests on ten faces, ionisation energies were on average 0.4 eV off in HSE06 and 0.8 in r²SCAN, and up to 1.1 and 1.7 too low (MgO), and seven faces' affinities 0.3 and 0.4 eV off on average, and up to 0.9 and 1.2; the surface energy is untested."}, "notes": ["The band edges given are the crystal's own.", "The surface stress is rough: in our test on one face of a metal, it went from 0.8 to 1.9 N/m with the mesh and the thickness.", "The cut leaves half of one plane on each side, and a face that ends in a whole plane can have very different values.", "The cut breaks 8.8 Ga–O (1.99 to 2.04 Å) and 5.9 Ag–O (2.27 Å) bonds per nm², for the two new faces together.", "The slab is bare and stoichiometric. A learned potential (PET-OMat) chose its cut and starting positions, from which r²SCAN relaxed it, with its middle held. A reconstruction may have been missed.", "The values leave out spin–orbit coupling.", "The remaining notes are on the crystal's structure and ground state.", "r²SCAN puts Cu's and Ag's filled d levels too high, so such a compound's gap is typically 0.8 to 1.5 eV too narrow, and can close."], "caution": "Some of these results are doubtful; see the notes after them.", "values": {"surface_energy_J_per_m2": 1.36, "ionisation_energy_eV": 5.53, "electron_affinity_eV": 4.46, "ionisation_energy_hse06_eV": 5.71, "electron_affinity_hse06_eV": 3.55, "work_function_eV": 5.36, "gap_at_face_eV": 0.0, "tensile_surface_stress_averaged_over_directions_N_per_m": 0.3, "outer_atoms_move_out_from_slab_middle_A": {"Ga": -0.08}}, "structure": {"cell": {"a": 6.01, "b": 6.388, "c": 8.816}, "sites": [["Ag", "4e", 0, 0.25, 0.6455], ["Pt", "4a", 0, 0, 0], ["Ga", "4c", 0.25, 0.25, 0.25], ["O", "8h", 0, 0.0474, 0.2292], ["O", "8i", 0.2114, 0.25, 0.0204]], "relaxed_in": "r²SCAN", "starting_structure": "a calculated one from the Alexandria database", "slab": {"atoms": 140, "thickness_A": 24.8, "surface_cell": {"a": 6.39, "b": 10.67, "gamma": 90.0}}}, "ground_state": {"method": "r²SCAN", "program": "dft", "energy_above_hull_meV_per_atom": 46, "magnetic_order": "none"}, "notes_on_the_results": {"notes": ["The face has states of its own at the Fermi level. Moments or a larger reconstruction could open a gap and lower the energy.", "HSE06 was run on a mesh that is coarse for a slab with no gap, so its band edges are less sure.", "HSE06 changes the step in potential across the face by 0.6 eV, far more than usual, so its band edges are less sure.", "Another cut of this face gives 1.37 J/m², as the mean of its two sides."]}, "run_times": {"this_property": ["The learned potential PET-OMat, first guess at the structure, which DFT may not use (14 atoms): 9 s on 4 vCPUs (Intel Xeon).", "The learned potential PET-OMat, screening and relaxations of candidate slabs, 3 runs (at most 128 atoms): from 2.7 min (1 face) to 14 min (12 faces) on 16 vCPUs, summing to 21 min.", "r²SCAN single point, 23 runs: from 16 s (84 atoms, 4 k-points, cell with vacuum) to 17 min (140 atoms, 54 k-points, cell with vacuum) on 16 vCPUs, summing to 54 min.", "r²SCAN single point, 6 runs: from 14 s (14 atoms, 80 k-points) to 52 s (28 atoms, 48 k-points) on 4 vCPUs (Intel Xeon), summing to 3.0 min.", "r²SCAN relaxation in a fixed cell, 10 runs (cell with vacuum): from 16 s (42 atoms, 9 k-points, 5 steps) to 6.5 min (140 atoms, 24 k-points, 4 steps) on 16 vCPUs, summing to 18 min.", "r²SCAN single point with band energies, 4 runs (cell with vacuum): from 1.8 min (70 atoms, 81 k-points, bands at 13 k-points) to 8.1 min (140 atoms, 16 k-points, bands at 16 k-points) on 16 vCPUs, summing to 19 min.", "r²SCAN single point with band energies, 2 runs (14 atoms, bands at 1 k-point): 12 s (48 k-points) and 18 s (108 k-points) on 4 vCPUs (Intel Xeon).", "HSE06 single point with band energies (14 atoms, 108 k-points, bands at 6 k-points): 28 s on 16 vCPUs (AMD EPYC).", "HSE06 single point, 4 runs (cell with vacuum): from 2.2 min (84 atoms, 2 k-points) to 10 min (84 atoms, 8 k-points) on 16 vCPUs (Intel Xeon), summing to 20 min.", "Together these used 36 vCPU-hours.", "These runs were for 7 cuts of its faces together."]}}